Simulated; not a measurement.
{"series": "Permittivity and gap: perovskite SrHfO₃ with 1 Ga for Hf and 1 M for Hf in 8 formula units, in the lowest arrangement found, stress-free", "what_changes": "M", "about": "These values are gathered from the members' own records, and the series may have further members that aren't given here. A pair of members is compared in the methods that have both. The methods disagree on it if two put it in opposite orders, each by more than any stated margin, and it's otherwise too close to tell if one is within that margin. Signs are counted likewise. A percentage is null where the mean size is within the margin. Agreement between methods doesn't show that they're right.", "quantities": [{"quantity": "1000 over the mean static permittivity", "methods_and_checks": ["DFT in VASP at 0 K, in small ordered cells, from structures that the learned potential PET-MAD proposed. Each functional has its own relaxations. A ferroelectric cell's permittivity is that of one frozen domain. So a dopant or strain that makes it more polar can lower it here, and yet raise it at room temperature, by bringing the Curie point nearer. No such permittivity has a check against measurements. Of the checks against measurements that bear on such cells, r²SCAN+rVV10 passed 2 and missed 1, as the members' records say. It missed the check of changes with doping and alloying. A doped cell is one arrangement in one shape of cell, either of which can decide the sign of a change."], "members": [{"member": "Nb", "note": "As the cell repeats, its added Nb and Ga atoms form endless rows of sites under 4 Å apart.", "r²SCAN+rVV10": 29.8, "PBEsol": 27.9, "LDA": 30.8}, {"member": "Ta", "note": "As the cell repeats, its added Ta and Ga atoms form endless rows of sites under 4 Å apart.", "r²SCAN+rVV10": 32.3, "PBEsol": 30.2, "LDA": 32.6}], "agreement": {"margin": 0.5, "all methods": {"on_each_member's_sign": {"agree": 2, "disagree": 0}, "on_each_pair's_order": {"agree": 1, "disagree": 0}}, "PBEsol against r²SCAN+rVV10": {"on_each_member's_sign": {"agree": 2, "disagree": 0}, "on_each_pair's_order": {"agree": 1, "disagree": 0}, "mean_difference": -2.0, "mean_absolute_difference_as_percent_of_the_mean_size": 6.4, "mean_absolute_difference_in_changes_between_members_as_percent_of_their_mean_size": 8.0}, "LDA against r²SCAN+rVV10": {"on_each_member's_sign": {"agree": 2, "disagree": 0}, "on_each_pair's_order": {"agree": 1, "disagree": 0}, "mean_difference": 0.65, "mean_absolute_difference_as_percent_of_the_mean_size": 2.1, "mean_absolute_difference_in_changes_between_members_as_percent_of_their_mean_size": 28.0}}}, {"quantity": "the permittivity between fields of ±1 MV/cm along the most polarisable axis", "methods_and_checks": ["DFT in VASP at 0 K, in small ordered cells, from structures that the learned potential PET-MAD proposed. Each functional has its own relaxations. For such cells it has no check against measurements. A doped cell is one arrangement in one shape of cell, either of which can decide the sign of a change."], "members": [{"member": "Nb", "note": "As the cell repeats, its added Nb and Ga atoms form endless rows of sites under 4 Å apart.", "r²SCAN+rVV10": 34.4, "PBEsol": 37.5, "LDA": 33.8}, {"member": "Ta", "note": "As the cell repeats, its added Ta and Ga atoms form endless rows of sites under 4 Å apart.", "r²SCAN+rVV10": 32.5, "PBEsol": 35.5, "LDA": 32.5}], "agreement": {"margin": 1.0, "all methods": {"on_each_member's_sign": {"agree": 2, "disagree": 0}, "on_each_pair's_order": {"agree": 1, "disagree": 0}}, "PBEsol against r²SCAN+rVV10": {"on_each_member's_sign": {"agree": 2, "disagree": 0}, "on_each_pair's_order": {"agree": 1, "disagree": 0}, "mean_difference": 3.05, "mean_absolute_difference_as_percent_of_the_mean_size": 9.1, "mean_absolute_difference_in_changes_between_members_as_percent_of_their_mean_size": 5.3}, "LDA against r²SCAN+rVV10": {"on_each_member's_sign": {"agree": 2, "disagree": 0}, "on_each_pair's_order": {"agree": 1, "disagree": 0}, "mean_difference": -0.3, "mean_absolute_difference_as_percent_of_the_mean_size": 0.9, "mean_absolute_difference_in_changes_between_members_as_percent_of_their_mean_size": 31.6}}}, {"quantity": "the gap, in eV", "methods_and_checks": ["DFT in VASP at 0 K, in small ordered cells, from structures that the learned potential PET-MAD proposed. Each functional has its own relaxations, but for the hybrids and any G₀W₀, which are on the r²SCAN+rVV10 structures. Of the checks against measurements that bear on such cells, HSE06 passed 1 and missed none, as the members' records say. A doped cell is one arrangement in one shape of cell, either of which can decide the sign of a change."], "members": [{"member": "Nb", "note": "As the cell repeats, its added Nb and Ga atoms form endless rows of sites under 4 Å apart.", "r²SCAN+rVV10": 3.48, "PBEsol": 3.1, "LDA": 3.13, "HSE06": 4.55, "dielectric-dependent hybrid": 5.03}, {"member": "Ta", "note": "As the cell repeats, its added Ta and Ga atoms form endless rows of sites under 4 Å apart.", "r²SCAN+rVV10": 4.0, "PBEsol": 3.54, "LDA": 3.54, "HSE06": 5.06, "dielectric-dependent hybrid": 5.57}], "agreement": {"margin": 0.02, "all methods": {"on_each_member's_sign": {"agree": 2, "disagree": 0}, "on_each_pair's_order": {"agree": 1, "disagree": 0}}, "PBEsol against r²SCAN+rVV10": {"on_each_member's_sign": {"agree": 2, "disagree": 0}, "on_each_pair's_order": {"agree": 1, "disagree": 0}, "mean_difference": -0.42, "mean_absolute_difference_as_percent_of_the_mean_size": 11.2, "mean_absolute_difference_in_changes_between_members_as_percent_of_their_mean_size": 15.4}, "LDA against r²SCAN+rVV10": {"on_each_member's_sign": {"agree": 2, "disagree": 0}, "on_each_pair's_order": {"agree": 1, "disagree": 0}, "mean_difference": -0.405, "mean_absolute_difference_as_percent_of_the_mean_size": 10.8, "mean_absolute_difference_in_changes_between_members_as_percent_of_their_mean_size": 21.2}, "HSE06 against r²SCAN+rVV10": {"on_each_member's_sign": {"agree": 2, "disagree": 0}, "on_each_pair's_order": {"agree": 1, "disagree": 0}, "mean_difference": 1.06, "mean_absolute_difference_as_percent_of_the_mean_size": 28.5, "mean_absolute_difference_in_changes_between_members_as_percent_of_their_mean_size": 1.9}, "dielectric-dependent hybrid against r²SCAN+rVV10": {"on_each_member's_sign": {"agree": 2, "disagree": 0}, "on_each_pair's_order": {"agree": 1, "disagree": 0}, "mean_difference": 1.56, "mean_absolute_difference_as_percent_of_the_mean_size": 41.7, "mean_absolute_difference_in_changes_between_members_as_percent_of_their_mean_size": 3.8}}}]}